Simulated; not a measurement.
{"molecule": "Zr(MeCp)2Me(OMe)", "what": "How methoxo(methyl)bis(methylcyclopentadienyl)zirconium ionises, takes up an electron and breaks into ions, in the gas", "formula": "C14H20OZr", "ligands": {"MeCp": "methylcyclopentadienyl", "Me": "methyl", "OMe": "methoxo"}, "about": "Each species is calculated as one molecule in vacuum, in its lowest form found. Molecules are chosen to fill series, and some have never been made.", "series": ["The ions of Zr(MeCp)ₙMe(OMe), in the gas", "Ions by the loss of Me from Zr(MeCp)ₙMe(OMe), in the gas", "Ions by the loss of OMe from Zr(MeCp)ₙMe(OMe), in the gas"], "method": {"program": "PySCF 2.15.1, with density fitting. Our own code converges most of its orbitals, by direct minimisation, moves the atoms, and does some of its sums in a faster order.", "structures": "Relaxed in ωB97X-D3(BJ) and def2-TZVP (def2-SVP on C and H past 12 atoms), with core potentials beyond Kr, and with diffuse s and p functions for an anion. Differences of its forces gave the harmonic vibrations. Hirshfeld's charges and spins rest on spherical, spin-restricted Hartree–Fock atoms in their ground configurations, with fractional fillings.", "search": "A neutral's shapes, conformers and spins were searched with the learned potential OrbMol-v2, and then with DFT. Each ion was relaxed in its likely spins, first in def2-SVP, from the neutral's structure, from forms that the potential proposed and, with up to 8 atoms, from stretched and bent ones. It's the lowest form that any start reached, even if its bonds changed. Other isomers weren't searched for, and may lie lower.", "energies": "Differences of single points on those structures, with all electrons and scalar relativity (X2C), in x2c-TZVPPall with diffuse s, p and d functions (on H, x2c-TZVPall with a diffuse s). Each electronic state is the lowest found in ωB97X-D3(BJ), and the other methods start from it. Open shells are unrestricted, and so is a singlet where that was found to lower it. The main method is ωB97M-V, whose VV10 term is added after convergence, and B2GP-PLYP is a double hybrid. Each species has the spin that is lowest in ωB97M-V, unless all three other functionals put another lower. PBE0, and r²SCAN more so, tend to spread a hole or an extra electron too widely, which makes such ions too stable. An anion counts only if it holds its electron, in ωB97M-V and at its own structure, since the energy of one that doesn't depends on the basis.", "shared_terms": "Every method's value includes the same spin–orbit shift, from two-component X2C with Boettger's screening, in a split-valence basis, with 30% exact and 70% non-collinear Slater exchange, whose spin part is scaled where a transition metal's spin would otherwise change. In tests that scaling itself lowered a state by up to 0.14 eV (2% of an ionisation energy), and which states had it isn't recorded. The shift can also miss much of a degenerate level's lowering, which matters most in small radicals of heavy metals. Adiabatic values and thresholds are for 0 K, with the same unscaled zero-point energies. Vertical ones have none. An affinity is positive where the anion lies below the neutral.", "neutrals_whose_search_was_refined_in_PBE0-D3(BJ)_in_dft": ["Zr(MeCp)2Me(OMe)", "Zr(MeCp)Me(OMe)", "MeCp", "Zr(MeCp)2(OMe)", "CH3", "Zr(MeCp)2Me", "OCH3"]}, "checks_against_measurements": ["On 24 measured vertical ionisation energies of transition metals' compounds (d⁰ and d¹⁰ halides and oxides, metallocenes and two carbonyls), ωB97M-V is off by a mean of 0.22 eV (2.3%), which passes the limit of 5% that was set beforehand, as do its trends. It had no case like this one, so this counts as unchecked.", "On 23 measured adiabatic ionisation energies of transition metals' compounds (small oxides, carbonyls, Cp compounds and three monofluorides), ωB97M-V is off by a mean of 0.22 eV (2.9%), which passes the limit of 5% that was set beforehand, as do its trends. It had no case like this one, so this counts as unchecked.", "On 36 measured adiabatic electron affinities of transition metals' compounds (mostly oxides and carbonyls, with only two halides), ωB97M-V is off by a mean of 0.20 eV (9.8%), which passes the limit of 12% that was set beforehand, as do its trends. It had no case like this one, so this counts as unchecked.", "On 14 measured vertical detachment energies (two thirds of them of metal halides' closed-shell anions), ωB97M-V is off by a mean of 0.13 eV (2.7%), but that is too few to judge. It gave no value for 1 more. Its mean signed error is -2.0%, and its largest is 0.22 eV. Its differences between related molecules are 17% off, and 5 of the 5 that are clearly not zero have the right sign. The other methods' mean errors are PBE0-D3(BJ) 11.1% on 14, r²SCAN-D4 15.0% on 14, B2GP-PLYP-D3(BJ) 5.4% on 14, CCSD(T) 1.2% on 14.", "On 16 measured thresholds of dissociative ionisation (of halomethanes, three hydrides and three carbonyls), ωB97M-V is off by a mean of 0.25 eV (2.1%), which passes the limit of 3% that was set beforehand, as do its trends. It had no case like this one, so this counts as unchecked.", "Vertical affinities and the other thresholds have no check of their own."], "check_of_the_search": "120 of these molecules, of up to 25 atoms, were drawn at random and calculated again from other starts, with twice the search. Of 63 main-group ones, 59 kept their ionisation energies and adiabatic affinity within 0.05 eV (about 0.5% of an ionisation energy), and in 1 a value changed by over 0.2 eV or only one search found the ion. Of 57 with a transition metal, 54 kept their ionisation energies and adiabatic affinity within 0.05 eV (about 0.5% of an ionisation energy), and in none a value changed by over 0.2 eV or only one search found the ion.", "check_in_a_second_code": "Psi4 1.11 repeated ωB97M-V's single points for 56 small molecules drawn at random, from its own first guess and with no search for the electronic state. Of 99 adiabatic ionisation energies and affinities, 88 agree within 0.02 eV (about 0.2% of an ionisation energy, or 1% of an affinity), and 9 differ by over 0.1 eV. In 8 of those Psi4's total energies are the higher, as they would be if it stopped in a higher state. The median difference is 0.3 meV. ", "doubts": ["Some of these results are doubtful; see the notes after them."], "ionisation": {"vertical_ionisation_energy": {"eV": {"ωB97M-V": 7.93, "PBE0-D3(BJ)": 7.57, "r²SCAN-D4": 7.36, "B2GP-PLYP-D3(BJ)": 7.77}, "agreement": "They agree on its sign, and span 0.57 eV (7% of ωB97M-V's).", "of_which_eV": {"spin–orbit": 0.0}}, "adiabatic_ionisation_energy": {"eV": {"ωB97M-V": 7.4, "PBE0-D3(BJ)": 7.25, "r²SCAN-D4": 7.19, "B2GP-PLYP-D3(BJ)": 7.3}, "agreement": "They agree on its sign, and span 0.21 eV (3% of ωB97M-V's).", "of_which_eV": {"zero-point": -0.06, "spin–orbit": 0.0}}, "the_ion's_relaxation_from_the_neutral's_structure_in_ωB97M-V_eV": -0.47, "the_orbital_that_is_emptied_in_ωB97M-V": {"percent_on": {"C 2p": 77, "O 2p": 12, "H 1s": 5, "Zr 4d": 4}, "rms_radius_Å": 2.6, "without_that_electron_it_is_a": "doublet"}}, "attachment": {"adiabatic_electron_affinity": {"eV": {"ωB97M-V": -0.04, "PBE0-D3(BJ)": -0.03, "r²SCAN-D4": 0.05, "B2GP-PLYP-D3(BJ)": -0.13}, "agreement": "They leave its sign open, as one is within 0.05 eV of zero, and span 0.18 eV.", "of_which_eV": {"zero-point": 0.13, "spin–orbit": 0.0}}, "anion's_vertical_detachment_energy": {"eV": {"ωB97M-V": 0.32, "PBE0-D3(BJ)": 0.36, "r²SCAN-D4": 0.4, "B2GP-PLYP-D3(BJ)": 0.25}, "agreement": "They agree on its sign, and span 0.15 eV (47% of ωB97M-V's).", "of_which_eV": {"spin–orbit": 0.0}}, "the_extra_electron's_orbital_in_the_relaxed_anion_in_ωB97M-V": {"percent_on": {"Zr 4d": 64, "C 2p": 25, "beyond the free atoms' filled and partly filled shells": 5}, "rms_radius_Å": 2.0, "without_that_electron_it_is_a": "singlet"}, "notes": ["At the neutral's structure, Zr(MeCp)2Me(OMe)⁻ isn't bound in these calculations, so no vertical affinity is given.", "In ωB97M-V the anion lies above the neutral and a free electron, so it's at best metastable."]}, "breaking": {"a_threshold_is": "The least energy that an electron has to bring, for two parts at rest in their lowest forms. An ion can appear later than that, since no barrier or rate of breaking is calculated, and attachment happens only at the molecule's resonances, which aren't calculated either. A negative threshold means that the step gives out energy. To break a bond into neutrals or an ion pair, an electron usually has to excite the molecule first, which can take several eV more than the energy given. Only the breaks that are listed were calculated, and another, such as one within a ligand or the loss of H2 or HX, may need less.", "breaks": [{"parts": [{"species": "Zr(MeCp)Me(OMe)", "name": "methoxo(methyl)(methylcyclopentadienyl)zirconium", "spins": {"Zr(MeCp)Me(OMe)": "doublet", "Zr(MeCp)Me(OMe)⁺": "singlet", "Zr(MeCp)Me(OMe)⁻": "singlet"}, "in_ωB97M-V_eV": {"adiabatic ionisation energy": 5.76, "adiabatic electron affinity": 0.16}}, {"species": "MeCp", "name": "methylcyclopentadienyl radical", "spins": {"MeCp": "doublet", "MeCp⁺": "triplet", "MeCp⁻": "singlet"}, "in_ωB97M-V_eV": {"adiabatic ionisation energy": 8.0, "adiabatic electron affinity": 1.6}}], "thresholds": [{"bond dissociation energy at 0 K": "Zr(MeCp)2Me(OMe) → Zr(MeCp)Me(OMe) + MeCp", "eV": {"ωB97M-V": 3.95, "PBE0-D3(BJ)": 3.79, "r²SCAN-D4": 3.69, "B2GP-PLYP-D3(BJ)": 4.13}, "agreement": "They agree on its sign, and span 0.44 eV (11% of ωB97M-V's).", "of_which_eV": {"zero-point": -0.23, "spin–orbit": 0.0}}, {"dissociative ionisation": "e⁻ + Zr(MeCp)2Me(OMe) → Zr(MeCp)Me(OMe)⁺ + MeCp + 2 e⁻", "eV": {"ωB97M-V": 9.71, "PBE0-D3(BJ)": 9.5, "r²SCAN-D4": 9.41, "B2GP-PLYP-D3(BJ)": 9.84}, "agreement": "They agree on its sign, and span 0.43 eV (4% of ωB97M-V's).", "of_which_eV": {"zero-point": -0.17, "spin–orbit": 0.0}, "dissociation_energy_of_Zr(MeCp)2Me(OMe)⁺_into_these_in_ωB97M-V_eV": 2.31}, {"dissociative ionisation": "e⁻ + Zr(MeCp)2Me(OMe) → Zr(MeCp)Me(OMe) + MeCp⁺ + 2 e⁻", "eV": {"ωB97M-V": 11.96, "PBE0-D3(BJ)": 11.7, "r²SCAN-D4": 11.53, "B2GP-PLYP-D3(BJ)": 12.01}, "agreement": "They agree on its sign, and span 0.48 eV (4% of ωB97M-V's).", "of_which_eV": {"zero-point": -0.2, "spin–orbit": 0.0}, "dissociation_energy_of_Zr(MeCp)2Me(OMe)⁺_into_these_in_ωB97M-V_eV": 4.56}, {"dissociative attachment": "e⁻ + Zr(MeCp)2Me(OMe) → Zr(MeCp)Me(OMe)⁻ + MeCp", "eV": {"ωB97M-V": 3.79, "PBE0-D3(BJ)": 3.66, "r²SCAN-D4": 3.54, "B2GP-PLYP-D3(BJ)": 3.88}, "agreement": "They agree on its sign, and span 0.34 eV (9% of ωB97M-V's).", "of_which_eV": {"zero-point": -0.31, "spin–orbit": 0.0}, "dissociation_energy_of_Zr(MeCp)2Me(OMe)⁻_into_these_in_ωB97M-V_eV": 3.75}, {"dissociative attachment": "e⁻ + Zr(MeCp)2Me(OMe) → Zr(MeCp)Me(OMe) + MeCp⁻", "eV": {"ωB97M-V": 2.35, "PBE0-D3(BJ)": 2.25, "r²SCAN-D4": 2.19, "B2GP-PLYP-D3(BJ)": 2.48}, "agreement": "They agree on its sign, and span 0.29 eV (12% of ωB97M-V's).", "of_which_eV": {"zero-point": -0.25, "spin–orbit": 0.0}, "dissociation_energy_of_Zr(MeCp)2Me(OMe)⁻_into_these_in_ωB97M-V_eV": 2.31}, {"ion pair": "e⁻ + Zr(MeCp)2Me(OMe) → Zr(MeCp)Me(OMe)⁺ + MeCp⁻ + e⁻", "eV": {"ωB97M-V": 8.11, "PBE0-D3(BJ)": 7.95, "r²SCAN-D4": 7.91, "B2GP-PLYP-D3(BJ)": 8.18}, "agreement": "They agree on its sign, and span 0.27 eV (3% of ωB97M-V's).", "of_which_eV": {"zero-point": -0.18, "spin–orbit": 0.0}}]}, {"parts": [{"species": "Zr(MeCp)2(OMe)", "name": "methoxobis(methylcyclopentadienyl)zirconium", "spins": {"Zr(MeCp)2(OMe)": "doublet", "Zr(MeCp)2(OMe)⁺": "singlet", "Zr(MeCp)2(OMe)⁻": "singlet"}, "in_ωB97M-V_eV": {"adiabatic ionisation energy": 5.41, "adiabatic electron affinity": 0.08}}, {"species": "CH3", "name": "methyl radical", "spins": {"CH3": "doublet", "CH3⁺": "singlet", "CH3⁻": "singlet"}, "in_ωB97M-V_eV": {"adiabatic ionisation energy": 9.74, "adiabatic electron affinity": 0.05}}], "thresholds": [{"bond dissociation energy at 0 K": "Zr(MeCp)2Me(OMe) → Zr(MeCp)2(OMe) + CH3", "eV": {"ωB97M-V": 2.55, "PBE0-D3(BJ)": 2.41, "r²SCAN-D4": 2.3, "B2GP-PLYP-D3(BJ)": 2.53}, "agreement": "They agree on its sign, and span 0.25 eV (10% of ωB97M-V's).", "of_which_eV": {"zero-point": -0.19, "spin–orbit": 0.0}}, {"dissociative ionisation": "e⁻ + Zr(MeCp)2Me(OMe) → Zr(MeCp)2(OMe)⁺ + CH3 + 2 e⁻", "eV": {"ωB97M-V": 7.96, "PBE0-D3(BJ)": 7.82, "r²SCAN-D4": 7.77, "B2GP-PLYP-D3(BJ)": 7.88}, "agreement": "They agree on its sign, and span 0.19 eV (2% of ωB97M-V's).", "of_which_eV": {"zero-point": -0.15, "spin–orbit": 0.0}, "dissociation_energy_of_Zr(MeCp)2Me(OMe)⁺_into_these_in_ωB97M-V_eV": 0.57}, {"dissociative ionisation": "e⁻ + Zr(MeCp)2Me(OMe) → Zr(MeCp)2(OMe) + CH3⁺ + 2 e⁻", "eV": {"ωB97M-V": 12.28, "PBE0-D3(BJ)": 12.4, "r²SCAN-D4": 12.46, "B2GP-PLYP-D3(BJ)": 12.31}, "agreement": "They agree on its sign, and span 0.18 eV (1% of ωB97M-V's).", "of_which_eV": {"zero-point": -0.15, "spin–orbit": 0.0}, "dissociation_energy_of_Zr(MeCp)2Me(OMe)⁺_into_these_in_ωB97M-V_eV": 4.89}, {"dissociative attachment": "e⁻ + Zr(MeCp)2Me(OMe) → Zr(MeCp)2(OMe)⁻ + CH3", "eV": {"ωB97M-V": 2.47, "PBE0-D3(BJ)": 2.35, "r²SCAN-D4": 2.18, "B2GP-PLYP-D3(BJ)": 2.37}, "agreement": "They agree on its sign, and span 0.29 eV (12% of ωB97M-V's).", "of_which_eV": {"zero-point": -0.3, "spin–orbit": 0.0}, "dissociation_energy_of_Zr(MeCp)2Me(OMe)⁻_into_these_in_ωB97M-V_eV": 2.43}, {"dissociative attachment": "e⁻ + Zr(MeCp)2Me(OMe) → Zr(MeCp)2(OMe) + CH3⁻", "eV": {"ωB97M-V": 2.49, "PBE0-D3(BJ)": 2.48, "r²SCAN-D4": 2.43, "B2GP-PLYP-D3(BJ)": 2.58}, "agreement": "They agree on its sign, and span 0.15 eV (6% of ωB97M-V's).", "of_which_eV": {"zero-point": -0.22, "spin–orbit": 0.0}, "dissociation_energy_of_Zr(MeCp)2Me(OMe)⁻_into_these_in_ωB97M-V_eV": 2.46}, {"ion pair": "e⁻ + Zr(MeCp)2Me(OMe) → Zr(MeCp)2(OMe)⁺ + CH3⁻ + e⁻", "eV": {"ωB97M-V": 7.91, "PBE0-D3(BJ)": 7.89, "r²SCAN-D4": 7.9, "B2GP-PLYP-D3(BJ)": 7.93}, "agreement": "They agree on its sign, and span 0.04 eV (1% of ωB97M-V's).", "of_which_eV": {"zero-point": -0.18, "spin–orbit": 0.0}}]}, {"parts": [{"species": "Zr(MeCp)2Me", "name": "methylbis(methylcyclopentadienyl)zirconium", "spins": {"Zr(MeCp)2Me": "doublet", "Zr(MeCp)2Me⁺": "singlet", "Zr(MeCp)2Me⁻": "singlet"}, "in_ωB97M-V_eV": {"adiabatic ionisation energy": 5.57, "adiabatic electron affinity": 0.19}}, {"species": "OCH3", "name": "methoxy radical", "spins": {"OCH3": "doublet", "OCH3⁺": "singlet", "OCH3⁻": "singlet"}, "in_ωB97M-V_eV": {"adiabatic ionisation energy, to OCH3⁺ (rearranged)": 7.17, "adiabatic electron affinity": 1.46}, "notes": ["OCH3⁺ has 1 stretched or broken C–H bond (1.89 Å) and 1 new O–H contact at a bonding distance (0.98 Å).", "In the search's def2-SVP, the lowest form with the neutral's bonds is a triplet 3.5 eV higher, which may not be a minimum."]}], "thresholds": [{"bond dissociation energy at 0 K": "Zr(MeCp)2Me(OMe) → Zr(MeCp)2Me + OCH3", "eV": {"ωB97M-V": 4.33, "PBE0-D3(BJ)": 4.14, "r²SCAN-D4": 4.18, "B2GP-PLYP-D3(BJ)": 4.46}, "agreement": "They agree on its sign, and span 0.32 eV (7% of ωB97M-V's).", "of_which_eV": {"zero-point": -0.2, "spin–orbit": 0.0}}, {"dissociative ionisation": "e⁻ + Zr(MeCp)2Me(OMe) → Zr(MeCp)2Me⁺ + OCH3 + 2 e⁻", "eV": {"ωB97M-V": 9.89, "PBE0-D3(BJ)": 9.68, "r²SCAN-D4": 9.78, "B2GP-PLYP-D3(BJ)": 9.98}, "agreement": "They agree on its sign, and span 0.30 eV (3% of ωB97M-V's).", "of_which_eV": {"zero-point": -0.17, "spin–orbit": 0.0}, "dissociation_energy_of_Zr(MeCp)2Me(OMe)⁺_into_these_in_ωB97M-V_eV": 2.5}, {"dissociative ionisation": "e⁻ + Zr(MeCp)2Me(OMe) → Zr(MeCp)2Me + OCH3⁺ (rearranged) + 2 e⁻", "eV": {"ωB97M-V": 11.5, "PBE0-D3(BJ)": 11.5, "r²SCAN-D4": 11.62, "B2GP-PLYP-D3(BJ)": 11.64}, "agreement": "They agree on its sign, and span 0.14 eV (1% of ωB97M-V's).", "of_which_eV": {"zero-point": -0.09, "spin–orbit": 0.0}, "dissociation_energy_of_Zr(MeCp)2Me(OMe)⁺_into_these_in_ωB97M-V_eV": 4.11}, {"dissociative attachment": "e⁻ + Zr(MeCp)2Me(OMe) → Zr(MeCp)2Me⁻ + OCH3", "eV": {"ωB97M-V": 4.14, "PBE0-D3(BJ)": 3.98, "r²SCAN-D4": 3.97, "B2GP-PLYP-D3(BJ)": 4.17}, "agreement": "They agree on its sign, and span 0.20 eV (5% of ωB97M-V's).", "of_which_eV": {"zero-point": -0.31, "spin–orbit": 0.0}, "dissociation_energy_of_Zr(MeCp)2Me(OMe)⁻_into_these_in_ωB97M-V_eV": 4.1}, {"dissociative attachment": "e⁻ + Zr(MeCp)2Me(OMe) → Zr(MeCp)2Me + OCH3⁻", "eV": {"ωB97M-V": 2.86, "PBE0-D3(BJ)": 2.76, "r²SCAN-D4": 2.79, "B2GP-PLYP-D3(BJ)": 2.96}, "agreement": "They agree on its sign, and span 0.20 eV (7% of ωB97M-V's).", "of_which_eV": {"zero-point": -0.23, "spin–orbit": 0.0}, "dissociation_energy_of_Zr(MeCp)2Me(OMe)⁻_into_these_in_ωB97M-V_eV": 2.83}, {"ion pair": "e⁻ + Zr(MeCp)2Me(OMe) → Zr(MeCp)2Me⁺ + OCH3⁻ + e⁻", "eV": {"ωB97M-V": 8.43, "PBE0-D3(BJ)": 8.3, "r²SCAN-D4": 8.39, "B2GP-PLYP-D3(BJ)": 8.48}, "agreement": "They agree on its sign, and span 0.18 eV (2% of ωB97M-V's).", "of_which_eV": {"zero-point": -0.2, "spin–orbit": 0.0}}]}], "notes": ["In ωB97M-V the lowest dissociative ionisation here is e⁻ + Zr(MeCp)2Me(OMe) → Zr(MeCp)2(OMe)⁺ + CH3 + 2 e⁻, at 7.96 eV. It's the lowest in the other methods too.", "In ωB97M-V the lowest dissociative attachment here is e⁻ + Zr(MeCp)2Me(OMe) → Zr(MeCp)Me(OMe) + MeCp⁻, at 2.35 eV. Another is lower in B2GP-PLYP-D3(BJ)."]}, "structures": [{"species": "Zr(MeCp)2Me(OMe)", "spin": "singlet", "in_ωB97X-D3(BJ)": {"parts": [{"part": "Zr", "count": 1, "Hirshfeld_charge_e": 0.53}, {"part": "MeCp", "count": 1, "distances_Å": {"Zr–C": [2.502, 2.531, 2.535, 2.537, 2.552]}, "Hirshfeld_charge_e": -0.04}, {"part": "MeCp", "count": 1, "distances_Å": {"Zr–C": [2.501, 2.512, 2.516, 2.53, 2.537]}, "Hirshfeld_charge_e": -0.02}, {"part": "Me", "count": 1, "distances_Å": {"Zr–C": 2.271}, "Hirshfeld_charge_e": -0.24}, {"part": "OMe", "count": 1, "distances_Å": {"Zr–O": 1.945}, "Hirshfeld_charge_e": -0.22}], "angles_degrees": {"C–Zr–MeCp": [103, 104], "C–Zr–O": [98], "MeCp–Zr–MeCp": [130], "MeCp–Zr–O": [108]}, "zero_point_energy_eV": 8.272, "atoms_Å": "Zr 0.000 0.000 0.000; C -1.447 -0.957 -1.802; C -2.046 -1.404 -0.595; C -3.395 -1.010 -0.069; C -1.125 -2.272 0.032; C 0.019 -2.406 -0.806; C -0.187 -1.607 -1.946; H -1.907 -0.276 -2.520; H -3.402 -1.013 1.030; H -4.168 -1.713 -0.420; H -3.676 -0.002 -0.408; H -1.265 -2.746 1.004; H 0.900 -3.010 -0.591; H 0.500 -1.490 -2.783; C 0.278 2.385 -0.752; C 1.252 2.191 0.261; C 1.295 2.862 1.606; C 2.189 1.247 -0.232; C 1.794 0.857 -1.535; C 0.606 1.562 -1.858; H -0.593 3.037 -0.676; H 2.091 3.624 1.638; H 1.494 2.135 2.408; H 0.342 3.360 1.830; H 3.061 0.881 0.307; H 2.317 0.145 -2.173; H 0.049 1.490 -2.791; C 1.378 -0.974 1.519; H 1.755 -0.221 2.234; H 0.816 -1.724 2.101; H 2.256 -1.481 1.085; C -2.051 1.719 1.893; O -1.285 0.757 1.249; H -1.719 1.848 2.939; H -3.120 1.431 1.911; H -1.979 2.703 1.391"}}, {"species": "Zr(MeCp)2Me(OMe)⁺", "spin": "doublet", "⟨S²⟩_in_ωB97M-V": 0.75, "starts_relaxed": {"by the learned potential": 34, "by DFT": 3}, "in_ωB97X-D3(BJ)": {"parts": [{"part": "Zr", "count": 1, "Hirshfeld_charge_e": 0.59, "Hirshfeld_spin": 0.16}, {"part": "MeCp", "count": 1, "distances_Å": {"Zr–C": [2.448, 2.489, 2.499, 2.505, 2.506]}, "Hirshfeld_charge_e": 0.15, "Hirshfeld_spin": 0.01}, {"part": "MeCp", "count": 1, "distances_Å": {"Zr–C": [2.457, 2.476, 2.479, 2.491, 2.496]}, "Hirshfeld_charge_e": 0.17, "Hirshfeld_spin": 0.01}, {"part": "Me", "count": 1, "distances_Å": {"Zr–C": 2.681}, "Hirshfeld_charge_e": 0.24, "Hirshfeld_spin": 0.81}, {"part": "OMe", "count": 1, "distances_Å": {"Zr–O": 1.913}, "Hirshfeld_charge_e": -0.14, "Hirshfeld_spin": 0.01}], "angles_degrees": {"C–Zr–MeCp": [105], "C–Zr–O": [85], "MeCp–Zr–MeCp": [131], "MeCp–Zr–O": [110]}, "zero_point_energy_eV": 8.209, "atoms_Å": "Zr 0.000 0.000 0.000; C -1.175 -1.067 -1.864; C -1.937 -1.422 -0.711; C -3.344 -1.000 -0.408; C -1.108 -2.227 0.099; C 0.140 -2.427 -0.578; C 0.082 -1.738 -1.802; H -1.539 -0.465 -2.698; H -3.514 -0.943 0.676; H -4.052 -1.730 -0.829; H -3.573 -0.019 -0.849; H -1.393 -2.650 1.063; H 0.972 -3.039 -0.225; H 0.866 -1.702 -2.558; C 0.956 1.309 -1.847; C 0.360 2.253 -0.963; C -0.811 3.141 -1.275; C 1.104 2.219 0.247; C 2.147 1.268 0.108; C 2.059 0.702 -1.189; H 0.636 1.116 -2.871; H -0.460 4.072 -1.748; H -1.364 3.416 -0.366; H -1.508 2.658 -1.976; H 0.900 2.822 1.133; H 2.907 1.037 0.855; H 2.735 -0.042 -1.613; C 1.187 -0.908 2.225; H 1.360 0.039 2.743; H 0.319 -1.506 2.515; H 2.030 -1.399 1.727; C -2.021 1.691 1.934; O -1.305 0.743 1.185; H -1.446 2.628 2.041; H -2.233 1.292 2.938; H -2.980 1.917 1.439"}}, {"species": "Zr(MeCp)2Me(OMe)⁻", "spin": "doublet", "⟨S²⟩_in_ωB97M-V": 0.75, "starts_relaxed": {"by the learned potential": 34, "by DFT": 3}, "in_ωB97X-D3(BJ)": {"parts": [{"part": "Zr", "count": 1, "Hirshfeld_charge_e": 0.44, "Hirshfeld_spin": 0.56}, {"part": "MeCp", "count": 1, "distances_Å": {"Zr–C": [2.468, 2.469, 2.541, 2.542, 2.608]}, "Hirshfeld_charge_e": -0.37, "Hirshfeld_spin": 0.18}, {"part": "MeCp", "count": 1, "distances_Å": {"Zr–C": [2.465, 2.49, 2.514, 2.558, 2.561]}, "Hirshfeld_charge_e": -0.36, "Hirshfeld_spin": 0.17}, {"part": "Me", "count": 1, "distances_Å": {"Zr–C": 2.356}, "Hirshfeld_charge_e": -0.35, "Hirshfeld_spin": 0.04}, {"part": "OMe", "count": 1, "distances_Å": {"Zr–O": 2.101}, "Hirshfeld_charge_e": -0.37, "Hirshfeld_spin": 0.05}], "angles_degrees": {"C–Zr–MeCp": [104, 107], "C–Zr–O": [87], "MeCp–Zr–MeCp": [135], "MeCp–Zr–O": [106, 108]}, "zero_point_energy_eV": 8.14, "atoms_Å": "Zr 0.000 0.000 0.000; C -1.776 -0.813 -1.625; C -2.224 -1.310 -0.374; C -3.484 -0.898 0.333; C -1.250 -2.211 0.106; C -0.192 -2.310 -0.852; C -0.530 -1.445 -1.930; H -2.307 -0.091 -2.248; H -3.559 -1.389 1.315; H -4.377 -1.172 -0.255; H -3.480 0.190 0.503; H -1.290 -2.724 1.068; H 0.681 -2.959 -0.782; H 0.042 -1.318 -2.848; C 0.690 2.095 -1.155; C 1.292 2.203 0.133; C 0.927 3.201 1.194; C 2.259 1.182 0.243; C 2.283 0.429 -0.963; C 1.310 1.001 -1.833; H -0.085 2.752 -1.552; H 1.320 4.206 0.955; H 1.338 2.898 2.170; H -0.167 3.257 1.296; H 2.849 0.972 1.135; H 2.928 -0.424 -1.176; H 1.101 0.691 -2.856; C 0.881 -0.855 2.010; H 1.174 -0.041 2.702; H 0.147 -1.474 2.560; H 1.781 -1.485 1.854; C -1.627 1.013 2.535; O -1.340 1.101 1.186; H -0.796 1.376 3.181; H -1.841 -0.027 2.870; H -2.523 1.622 2.797"}}], "notes_on_the_results": {"doubts": ["The methods disagree on the spin of MeCp⁺: the singlet is lower in ωB97M-V, by up to 0.04 eV. The relaxed MeCp⁺ is taken as the triplet in every method.", "The triplet of Zr(MeCp)2Me⁻ lies too close to its singlet to be sure of its spin."]}, "run_times": ["ωB97X-D3(BJ) relaxations of a neutral species, with its vibrations, and its single points in four functionals and with spin–orbit coupling, and its ions at that structure, its Hartree–Fock orbitals and its dipole in small fields, in PySCF (36 atoms): 2,637 s on 32 vCPUs (AMD EPYC).", "search over the ions' shapes, conformers and spins, with the learned potential OrbMol-v2, 7 runs (4 to 36 atoms): 24 to 1,345 s each on 4 vCPUs (AMD EPYC, Intel Xeon).", "ωB97X-D3(BJ) relaxations of a cation, with its vibrations, and its single points in four functionals and with spin–orbit coupling, in PySCF (36 atoms): 4,726 s on 32 vCPUs (AMD EPYC).", "ωB97X-D3(BJ) relaxations of an anion, with its vibrations, and its single points in four functionals and with spin–orbit coupling, in PySCF (36 atoms): 5,852 s on 32 vCPUs (AMD EPYC).", "ωB97X-D3(BJ) relaxations of a neutral species, with its vibrations, and its single points in four functionals and with spin–orbit coupling, and its ions at that structure, its Hartree–Fock orbitals and its dipole in small fields, in PySCF, 3 runs (23 to 32 atoms): 1,620 to 5,998 s each on 16 vCPUs (AMD EPYC).", "ωB97X-D3(BJ) relaxations of a cation, with its vibrations, and its single points in four functionals and with spin–orbit coupling, in PySCF, 3 runs (23 to 32 atoms): 1,083 to 5,558 s each on 16 vCPUs (AMD EPYC, Intel Xeon).", "ωB97X-D3(BJ) relaxations of an anion, with its vibrations, and its single points in four functionals and with spin–orbit coupling, in PySCF, 3 runs (23 to 32 atoms): 2,673 to 10,011 s each on 16 vCPUs (AMD EPYC, Intel Xeon).", "ωB97X-D3(BJ) relaxations of a neutral species, with its vibrations, and its single points in four functionals and with spin–orbit coupling, and its ions at that structure, its Hartree–Fock orbitals and its dipole in small fields, in PySCF, 3 runs (4 to 13 atoms): 35 to 669 s each on 4 vCPUs (AMD EPYC).", "ωB97X-D3(BJ) relaxations of a cation, with its vibrations, and its single points in four functionals and with spin–orbit coupling, in PySCF, 3 runs (4 to 13 atoms): 17 to 481 s each on 4 vCPUs (AMD EPYC).", "ωB97X-D3(BJ) relaxations of an anion, with its vibrations, and its single points in four functionals and with spin–orbit coupling, in PySCF, 3 runs (4 to 13 atoms): 29 to 534 s each on 4 vCPUs (AMD EPYC)."]}